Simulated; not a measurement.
{"material": "amorphous SiO₂/largely crystalline HfO₂ with an oxide layer of 75% Sc and 25% Ga", "family": "dipole layers between amorphous silica and largely crystalline hafnia", "design": {"dopant": "Ga", "codopant": "Sc", "share": 75}, "added_cations_1e14_per_cm2": {"Ga": 1.81, "Sc": 5.44}, "method": "Learned potentials made this structure. NEP89 quenched the two films, and PET-MAD relaxed them, and then, with every mass set to 25 u, melted the middle of the stack at 5000 K, held it at 3200 K for 4.5 ps, cooled it to 1400 K in 9 ps and then to 100 K, and relaxed it. r²SCAN at 500 eV (PAW, Γ point, dipole correction) then relaxed it for up to 12 steps, towards 0.12 eV/Å. Atoms tagged 0 stayed where the potentials put them, and those tagged 2 moved as one body. The undoped stacks' and crystalline oxides' values were calculated beforehand in the DFT code, with the same PAW files. A threshold shift is the vacuum step of a blank, which is the same stack with a layer of HfO₂, less this stack's.", "check_against_measurements": "This method missed its check: for six elements, differences between mean shifts were 0.32 V off, where 0.25 was allowed and predicting no change gives 0.44. That supports a large change's direction, and not its size. The other quantities are unchecked. No measured shift was compared for Ga. Measured with Sc alone, in other stacks: −0.05 V for a whole film of its oxide, with fixed charge taken out (Adachi et al., ECS Transactions 11(4), 157, 2007).", "limits": "There is no silicon channel, gate metal or fixed charge, and the layer was put at the interface by hand. The potentials have no explicit long-range electrostatics. PET-MAD's energies favour large dipoles more than r²SCAN's do, so it probably exaggerates differences between layers. The slab's free faces can set its gap. The melt's height is fixed by an assumed volume for each oxide, which the added thickness mostly repeats.", "note": "This is one small glass. Its step scatters from glass to glass by 0.6 to 1.2 V, depending on the layer, so only the mean of many is a prediction. A state's shares are as the DFT code divides it among the atoms, and another division would give other shares.", "zero_of_the_shifts": "The blank only adds HfO₂ to HfO₂, which should shift nothing, yet its vacuum step lies 0.26 ± 0.05 V from that of the stack with no layer, for an unknown cause. So the zero of these shifts is unsure by about that much, and those from the blank were mostly more negative than the measured ones. This layer's mean shift is negative from the blank and positive from the stack with no layer, so the calculation doesn't show which way it moves a threshold.", "threshold_shift_of_all_cells_V": {"mean": -0.206, "standard_error": 0.065, "cells": 125, "mean_from_the_stack_with_no_layer": 0.062}, "r2SCAN": {"vacuum_step_hafnia_less_silica_eV": -1.226, "slab_gap_eV": 4.191, "highest_filled_state_shares": {"O": 0.95, "Si": 0.01, "Hf": 0.01, "Sc": 0.03, "Ga": 0.0}, "lowest_empty_state_shares": {"O": 0.38, "Si": 0.01, "Hf": 0.16, "Sc": 0.32, "Ga": 0.13}, "threshold_shift_V": -0.359, "largest_force_left_eV_per_angstrom": 0.077, "dopants": {"Ga": {"effective_coordination_number": 3.96, "oxygen_bond_angstrom": 1.874, "share_of_its_oxygens_on_Si": 0.12, "share_of_its_oxygens_on_Hf": 0.75}, "Sc": {"effective_coordination_number": 4.94, "oxygen_bond_angstrom": 2.088, "share_of_its_oxygens_on_Si": 0.59, "share_of_its_oxygens_on_Hf": 0.41}}, "Si_O_Si_bridges": 41, "oxygens_on_one_Si": 14, "O_O_bonds": 0}, "structure_from_the_learned_potentials": {"cell_angstrom": [10.5, 10.5, 29.0], "elements": "O O Si O O O O Si O O O Si O O O Si O Si Si O O O O O O O Si O Si Si O O O Si O O Si O Si O Si O O O O Si O O Si O Si O O O O Si O O Si O O Si Si O O Si Si O Si Si O O O Hf O Hf O Hf Hf Hf Hf Hf O O O O O Hf O O O O O O O Hf O Hf O Hf O Hf O O Hf O Hf O Hf O O O Hf O O O O Hf O O O O O Hf O Hf Hf O O O Hf O Hf O O O O Hf O Hf O O O O Sc Sc Sc Sc O Sc O O O Sc O O O O Ga O Ga O O O", "tags": "01110110011110011111010011011001010100000110011000001100011110110000110111122212122222121112121122212221112212111122212212121121121111112222212111111111111111111111", "positions_angstrom": [[8.967, 6.445, 8.421], [8.947, 6.583, 17.295], [9.049, 1.33, 12.262], [5.019, 6.791, 9.914], [9.405, 0.626, 8.307], [8.682, 5.023, 13.228], [9.123, 5.031, 10.527], [9.169, 3.607, 6.552], [5.308, 5.463, 5.593], [5.32, 0.989, 14.167], [7.765, 1.286, 13.345], [2.301, 9.834, 16.044], [4.97, 8.616, 11.555], [7.286, 8.563, 8.185], [1.901, 3.538, 7.834], [7.079, 8.188, 14.768], [8.76, 0.357, 10.993], [2.067, 4.378, 9.202], [9.801, 10.437, 9.772], [2.963, 9.245, 9.836], [4.008, 9.13, 7.674], [3.656, 4.71, 9.327], [6.119, 5.39, 8.026], [0.86, 5.498, 9.094], [3.638, 0.333, 11.606], [4.027, 4.674, 12.252], [3.455, 10.267, 8.669], [6.801, 4.064, 11.703], [3.458, 9.178, 11.377], [6.698, 5.622, 6.474], [3.082, 10.198, 5.512], [0.706, 0.359, 10.452], [2.336, 0.606, 7.845], [6.405, 0.343, 13.141], [7.866, 4.524, 6.127], [10.329, 0.946, 13.196], [9.377, 0.523, 6.68], [7.292, 7.122, 6.118], [1.704, 3.716, 6.231], [3.676, 7.601, 5.378], [1.979, 0.696, 6.25], [8.452, 7.385, 14.69], [1.047, 8.858, 15.826], [3.804, 6.419, 7.558], [4.608, 0.813, 9.192], [3.219, 3.382, 11.654], [6.118, 0.621, 11.558], [8.884, 2.026, 6.228], [8.414, 7.812, 9.095], [9.402, 3.874, 8.137], [4.685, 5.792, 8.749], [0.396, 0.261, 6.103], [1.946, 3.628, 10.647], [2.618, 2.392, 12.79], [2.661, 4.949, 5.668], [9.754, 5.168, 9.042], [0.123, 4.007, 5.87], [9.14, 2.842, 11.763], [5.645, 4.848, 12.582], [6.006, 6.402, 12.322], [7.464, 7.617, 10.474], [7.172, 8.71, 6.551], [8.451, 4.316, 11.822], [4.489, 2.669, 10.927], [8.358, 9.813, 6.182], [4.127, 9.036, 6.057], [3.829, 6.07, 5.975], [2.122, 2.226, 5.674], [5.964, 7.401, 11.06], [4.803, 1.126, 10.777], [5.762, 9.239, 5.885], [9.62, 8.822, 9.482], [1.656, 3.232, 15.31], [7.229, 3.144, 18.027], [9.142, 3.944, 18.154], [3.87, 9.397, 22.087], [0.368, 5.516, 23.567], [2.117, 1.561, 23.19], [1.963, 0.319, 19.547], [7.365, 4.153, 22.097], [5.589, 5.872, 19.449], [2.118, 6.813, 23.195], [9.108, 5.563, 21.616], [7.37, 7.961, 23.622], [9.106, 0.312, 21.604], [0.368, 7.959, 23.618], [0.151, 1.488, 19.764], [0.367, 4.15, 22.092], [6.915, 1.916, 16.409], [7.046, 9.035, 16.2], [5.599, 4.499, 17.876], [5.62, 8.283, 21.806], [7.423, 9.632, 20.012], [2.116, 5.562, 21.612], [0.459, 9.52, 19.993], [9.206, 0.013, 19.424], [7.365, 2.708, 23.62], [7.367, 9.399, 22.087], [9.114, 3.037, 21.804], [9.062, 5.618, 19.352], [9.117, 8.283, 21.803], [0.366, 9.398, 22.089], [7.362, 0.266, 23.562], [0.25, 6.789, 19.187], [5.544, 5.574, 15.971], [6.794, 9.341, 13.606], [9.113, 1.562, 23.19], [5.616, 3.036, 21.806], [0.449, 2.931, 18.457], [5.619, 5.565, 21.614], [5.366, 2.242, 18.898], [3.826, 9.836, 19.903], [0.279, 7.637, 17.224], [0.394, 4.42, 20.009], [3.869, 0.263, 23.56], [2.119, 3.033, 21.801], [0.368, 2.706, 23.613], [5.915, 0.46, 19.568], [5.615, 0.313, 21.602], [3.868, 7.958, 23.618], [7.27, 4.433, 19.897], [2.118, 8.283, 21.803], [2.428, 2.125, 18.824], [5.619, 6.812, 23.2], [2.276, 9.986, 17.73], [3.851, 3.275, 17.978], [5.615, 1.559, 23.19], [2.103, 0.611, 15.021], [3.819, 4.49, 19.82], [0.359, 0.266, 23.56], [3.927, 8.453, 18.128], [3.738, 4.65, 16.062], [2.111, 5.88, 19.468], [4.158, 1.864, 16.518], [7.765, 1.449, 19.044], [0.521, 6.027, 15.835], [7.364, 5.516, 23.578], [9.116, 6.813, 23.199], [3.864, 2.705, 23.62], [3.868, 4.15, 22.094], [2.114, 0.31, 21.607], [5.306, 6.997, 17.569], [3.867, 5.515, 23.569], [5.483, 9.88, 18.002], [3.332, 2.231, 14.741], [1.561, 0.411, 12.236], [7.383, 2.997, 14.786], [9.072, 5.539, 15.15], [10.448, 1.584, 17.101], [5.517, 0.289, 16.19], [3.855, 9.302, 16.024], [7.346, 4.636, 16.11], [5.836, 7.146, 14.86], [0.168, 1.881, 15.191], [7.368, 6.961, 19.239], [3.894, 7.067, 19.724], [9.284, 3.244, 15.037], [2.27, 7.213, 17.779], [1.899, 4.894, 16.045], [2.243, 8.995, 12.383], [7.743, 8.041, 17.69], [1.916, 4.45, 17.906], [5.757, 4.31, 14.123], [9.294, 9.101, 17.946]]}, "structure_after_r2SCAN": {"cell_angstrom": [10.5, 10.5, 29.0], "elements": "O O Si O O O O Si O O O Si O O O Si O Si Si O O O O O O O Si O Si Si O O O Si O O Si O Si O Si O O O O Si O O Si O Si O O O O Si O O Si O O Si Si O O Si Si O Si Si O O O Hf O Hf O Hf Hf Hf Hf Hf O O O O O Hf O O O O O O O Hf O Hf O Hf O Hf O O Hf O Hf O Hf O O O Hf O O O O Hf O O O O O Hf O Hf Hf O O O Hf O Hf O O O O Hf O Hf O O O O Sc Sc Sc Sc O Sc O O O Sc O O O O Ga O Ga O O O", "tags": "01110110011110011111010011011001010100000110011000001100011110110000110111122212122222121112121122212221112212111122212212121121121111112222212111111111111111111111", "positions_angstrom": [[8.967, 6.445, 8.421], [9.136, 6.812, 17.122], [9.129, 1.404, 12.211], [5.012, 6.826, 9.885], [9.405, 0.626, 8.307], [8.523, 4.945, 13.228], [9.116, 5.103, 10.53], [9.169, 3.607, 6.552], [5.308, 5.463, 5.593], [5.379, 1.099, 14.032], [7.839, 1.453, 13.28], [2.494, 10.033, 15.894], [5.026, 8.654, 11.538], [7.286, 8.563, 8.185], [1.901, 3.538, 7.834], [7.291, 8.37, 14.614], [8.807, 0.384, 10.994], [2.061, 4.388, 9.189], [9.835, 10.438, 9.769], [2.99, 9.262, 9.856], [4.008, 9.13, 7.674], [3.645, 4.728, 9.336], [6.119, 5.39, 8.026], [0.86, 5.498, 9.094], [3.709, 0.361, 11.618], [4.018, 4.652, 12.26], [3.455, 10.267, 8.669], [6.77, 4.044, 11.599], [3.511, 9.213, 11.391], [6.698, 5.622, 6.474], [3.082, 10.198, 5.512], [0.741, 0.349, 10.459], [2.336, 0.606, 7.845], [6.502, 0.491, 13.038], [7.866, 4.524, 6.127], [10.393, 1.07, 13.177], [9.377, 0.523, 6.68], [7.292, 7.122, 6.118], [1.704, 3.716, 6.231], [3.676, 7.601, 5.378], [1.979, 0.696, 6.25], [8.664, 7.566, 14.474], [1.233, 9.067, 15.665], [3.804, 6.419, 7.558], [4.608, 0.813, 9.192], [3.199, 3.395, 11.605], [6.196, 0.741, 11.461], [8.884, 2.026, 6.228], [8.414, 7.812, 9.095], [9.402, 3.874, 8.137], [4.685, 5.792, 8.749], [0.396, 0.261, 6.103], [1.916, 3.64, 10.626], [2.607, 2.404, 12.732], [2.661, 4.949, 5.668], [9.754, 5.168, 9.042], [0.123, 4.007, 5.87], [9.196, 2.901, 11.658], [5.65, 4.842, 12.521], [5.992, 6.39, 12.26], [7.479, 7.609, 10.468], [7.172, 8.71, 6.551], [8.412, 4.322, 11.758], [4.461, 2.703, 10.86], [8.358, 9.813, 6.182], [4.127, 9.036, 6.057], [3.829, 6.07, 5.975], [2.122, 2.226, 5.674], [5.969, 7.418, 11.027], [4.826, 1.17, 10.747], [5.762, 9.239, 5.885], [9.621, 8.826, 9.482], [1.86, 3.409, 15.252], [7.422, 3.377, 17.848], [9.338, 4.181, 17.994], [4.074, 9.66, 21.913], [0.573, 5.779, 23.393], [2.321, 1.824, 23.016], [2.166, 0.568, 19.379], [7.57, 4.416, 21.923], [5.789, 6.11, 19.285], [2.323, 7.076, 23.021], [9.312, 5.827, 21.441], [7.574, 8.224, 23.448], [9.31, 0.576, 21.43], [0.572, 8.222, 23.444], [0.365, 1.762, 19.664], [0.572, 4.413, 21.918], [7.084, 2.175, 16.224], [7.274, 9.224, 16.034], [5.798, 4.735, 17.717], [5.825, 8.546, 21.632], [7.646, 9.894, 19.83], [2.321, 5.826, 21.438], [0.658, 9.782, 19.812], [9.423, 0.294, 19.224], [7.57, 2.971, 23.446], [7.572, 9.662, 21.913], [9.319, 3.3, 21.629], [9.259, 5.854, 19.191], [9.321, 8.546, 21.629], [0.571, 9.661, 21.915], [7.566, 0.529, 23.387], [0.439, 7.033, 19.03], [5.717, 5.79, 15.832], [6.964, 9.501, 13.452], [9.318, 1.826, 23.015], [5.82, 3.3, 21.632], [0.64, 3.166, 18.323], [5.823, 5.828, 21.44], [5.562, 2.482, 18.73], [4.036, 10.092, 19.734], [0.473, 7.872, 17.077], [0.588, 4.67, 19.845], [4.074, 0.526, 23.386], [2.324, 3.297, 21.626], [0.572, 2.97, 23.439], [6.117, 0.702, 19.396], [5.819, 0.577, 21.428], [4.072, 8.221, 23.444], [7.471, 4.683, 19.729], [2.322, 8.547, 21.629], [2.618, 2.366, 18.652], [5.824, 7.075, 23.026], [2.472, 10.204, 17.574], [4.04, 3.519, 17.818], [5.82, 1.822, 23.016], [2.267, 0.807, 14.886], [4.017, 4.735, 19.649], [0.564, 0.529, 23.386], [4.129, 8.692, 17.974], [3.899, 4.912, 15.965], [2.308, 6.135, 19.305], [4.335, 2.077, 16.377], [7.956, 1.698, 18.861], [0.706, 6.249, 15.698], [7.569, 5.78, 23.403], [9.321, 7.077, 23.025], [4.069, 2.969, 23.446], [4.072, 4.413, 21.92], [2.319, 0.574, 21.433], [5.503, 7.23, 17.414], [4.072, 5.779, 23.395], [5.698, 10.111, 17.831], [3.529, 2.438, 14.607], [1.622, 0.44, 12.27], [7.654, 3.292, 14.606], [9.257, 5.755, 15.076], [10.608, 1.731, 17.046], [5.709, 0.542, 16.042], [4.042, 9.5, 15.873], [7.538, 4.888, 15.956], [6.052, 7.328, 14.707], [0.359, 2.051, 15.126], [7.568, 7.2, 19.08], [4.103, 7.315, 19.572], [9.553, 3.487, 15.022], [2.468, 7.451, 17.634], [2.065, 5.106, 15.912], [2.316, 9.031, 12.417], [7.945, 8.284, 17.546], [2.091, 4.695, 17.77], [5.806, 4.354, 14.07], [9.496, 9.334, 17.78]]}, "run_times": ["melt and quench of 2 cells with the learned potential PET-MAD, 64 runs (164 atoms): 4,152 to 5,146 s each on 4 vCPUs (AMD EPYC).", "r²SCAN relaxation, 127 runs (164 atoms): 97 to 1,127 s each on 16 vCPUs (AMD EPYC, Intel Xeon).", "HSE06 single point, 4 runs (164 atoms): 407 to 981 s each on 16 vCPUs (AMD EPYC, Intel Xeon)."]}